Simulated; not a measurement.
{"formula": "Ba3YSn2O9", "space_group": "P-3m1", "property": "electric field gradients and quadrupole couplings", "method": {"name": "r²SCAN", "program": "dft", "known_error": "In our tests on 74 crystals, none a known magnet or with a U, 83 quadrupole couplings lay typically 10% from the measured ones, but small ones can be far off, and in four salts with nearly degenerate d orbitals Fe's Mössbauer splittings were mostly 1.6 to 3 times too large."}, "notes": ["The gradients are for atoms at rest. Vzz is the tensor's principal value of largest size. A coupling is the size of eQVzz/h, for the isotope's tabulated quadrupole moment Q (Stone, IAEA, INDC(NDS)-0833, 2021). A site's number counts its element's sites in the structure's order.", "Spin–orbit coupling is left out, which can move the gradients at and beside Sn. In our tests it moved some heavy elements' by next to nothing, and Bi's in Bi₂Se₃ by over half.", "The gradients are those of the magnetic state, whose order, uneven filling of the orbitals or slight distortion can give a site a gradient or an asymmetry that the structure's symmetry forbids. Where it makes a site's atoms differ, the largest is given. An NQR line leaves out the hyperfine field of that order, which would split it.", "The remaining notes are on the crystal's structure and ground state.", "r²SCAN can give a metal moments that are too large, or that the real one lacks, and can choose the wrong order."], "caution": "Some of these results are doubtful; see the notes after them.", "structure": {"cell": {"a": 5.97, "c": 7.335}, "sites": [["Ba", "1a", 0, 0, 0], ["Ba", "2d", "1/3", "2/3", 0.3319], ["Y", "1b", 0, 0, 0.5], ["Sn", "2d", "1/3", "2/3", 0.8382], ["O", "3e", 0.5, 0, 0], ["O", "6i", 0.1726, 0.8274, 0.6781]], "relaxed_in": "r²SCAN", "starting_structure": "a calculated one from the Alexandria database"}, "values": {"sites": {"Ba1": {"Vzz_1e21_V_per_m2": -0.17, "asymmetry": 0.0, "isotope": "137Ba", "quadrupole_coupling_size_MHz": 0.945, "highest_NQR_line_MHz": 0.473}, "Ba2": {"Vzz_1e21_V_per_m2": 0.4, "asymmetry": 0.0, "isotope": "137Ba", "quadrupole_coupling_size_MHz": 2.29, "highest_NQR_line_MHz": 1.15}, "Y": {"Vzz_1e21_V_per_m2": -1.86, "asymmetry": 0.0}, "Sn": {"Vzz_1e21_V_per_m2": 1.43, "asymmetry": 0.0}, "O1": {"Vzz_1e21_V_per_m2": 8.3, "asymmetry": 0.03, "Vzz_axis": "towards a neighbouring Sn", "isotope": "17O", "quadrupole_coupling_size_MHz": 5.14, "highest_NQR_line_MHz": 1.54}, "O2": {"Vzz_1e21_V_per_m2": 2.33, "asymmetry": 0.02, "Vzz_axis": "along its bonds to Sn and Y", "isotope": "17O", "quadrupole_coupling_size_MHz": 1.44, "highest_NQR_line_MHz": 0.433}}}, "ground_state": {"method": "r²SCAN", "program": "dft", "energy_above_hull_meV_per_atom": 37, "magnetic_order": "ferromagnetic", "kind_of_order_is_decided_in_this_method": false}, "notes_on_the_results": {"notes": ["By Löwdin's projections, O1's p orbital along the axis of Vzz holds 1.54 electrons, and the two across it 1.75 each on average; O2's p orbital along the axis of Vzz holds 1.61 electrons, and the two across it 1.69 each on average. These counts move charge from anions to cations, so they compare only between sites with like neighbours, and to about 0.03 electron. In our tests such counts followed large changes of a gradient, but not always those of about 10%.", "At Ba1, Ba2, Y and Sn, a coarser mesh of k-points may change the gradient by up to a quarter, or by 0.04 × 10²¹ V/m² where it is small.", "The remaining notes are on the crystal's structure and ground state.", "The magnetic order is undecided, since the lowest states are too close to rank with confidence.", "The ground state's Fermi level lies about 0.2 eV below a gap of about 3.4 eV, with 1 hole between them for every 15 atoms. The crystal's carriers and moments are those of holes in its anions' p bands. A functional without exact exchange spreads such holes too far, and so can a hybrid on the same symmetric structure. A real crystal would probably trap them, on single anions or in bonds between two, and not be a magnetic metal."]}, "run_times": {"this_property": ["r²SCAN single point with electric field gradients, 2 runs (15 atoms, spin-polarised): 24 s (525 k-points) and 34 s (972 k-points) on 16 vCPUs (AMD EPYC).", "r²SCAN single point (15 atoms, 525 k-points, spin-polarised): 31 s on 16 vCPUs (AMD EPYC).", "Together these used 24 vCPU-minutes."]}}